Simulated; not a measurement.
{"formula": "ZnFeNpO6", "space_group": "P-31c", "property": "altermagnetism and spin splitting", "method": {"name": "r²SCAN+U (U = 2.5 eV on Fe and 1 eV on Np)", "program": "dft", "known_error": "Its classing of a given order agreed with a second analysis for all 137 antiferromagnets in our tests, so it is as sure as the calculated order and structure."}, "notes": ["These values belong to the calculated collinear order, which may well not be the real one, and another order would have others.", "The values leave out spin–orbit coupling.", "The remaining notes are on the crystal's structure and ground state.", "In our tests on oxides, the gap in r²SCAN with a U missed measured ones by 0.5 eV on average, and was about as often too wide as too narrow.", "With spin–orbit coupling a gap in r²SCAN+U is usually too narrow, so it needn't be nearer the real one than the gap without.", "r²SCAN+U can choose the wrong magnetic order, or give one to a crystal that really has none."], "caution": "The crystal's structure or ground state is in some doubt; see the notes after the results.", "values": {"is_altermagnet": false, "largest_spin_moment_within_a_sphere_μB": 4.02, "best_other_order_less_best_altermagnet_meV_per_magnetic_atom": -8.4}, "structure": {"cell": {"a": 5.164, "c": 8.954}, "sites": [["Zn", "2c", "1/3", "2/3", 0.25], ["Fe", "2b", 0, 0, 0], ["Np", "2d", "2/3", "1/3", 0.25], ["O", "12i", 0.0115, 0.3341, 0.6268]], "relaxed_in": "r²SCAN+U (U = 2.5 eV on Fe and 1 eV on Np)", "starting_structure": "a calculated one from the Alexandria database"}, "ground_state": {"method": "r²SCAN+U", "program": "dft", "energy_above_hull_meV_per_atom": 159, "magnetic_order": "antiferromagnetic"}, "notes_on_the_results": {"notes": ["In the calculated order, spins are opposed in all of the Fe–Fe pairs at 4.48 Å and in 2/3 at 5.16 Å. The real crystal's pattern can be another.", "It isn't an altermagnet, since a translation takes one spin's atoms to the other's, which makes the two spins' bands the same at every k-point. Of the orders that were searched, the best altermagnet lies 8.4 meV per Fe higher. That compares the best order of each sort on the structure and k-points of the search's rougher runs, and so leaves out what each gains by relaxing.", "The remaining notes are on the crystal's structure and ground state.", "The ground state's band edges weren't searched for again with spin–orbit coupling, so its gap with that may be too wide."]}}